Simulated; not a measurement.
{"formula": "KZnF3", "space_group": "Pm-3m", "property": "relaxed structure and ground state", "method": {"name": "rev-vdW-DF2", "program": "VASP 6.6.1", "in_general": "The crystal is relaxed with density functional theory in VASP, a plane-wave PAW code, using rev-vdW-DF2, a nonlocal van der Waals functional, with spin. DFT starts from a learned potential's guess (PET-MAD or PET-OMat) where that lies near the starting structure, and from the starting structure too where the guess goes far. A few collinear magnetic orders are tried wherever a moment survives, and the relaxation keeps the starting symmetry unless such an order lowers it. All this is at 0 K, for perfectly ordered crystals, without zero-point energy, spin–orbit coupling or a Hubbard U. VASP gives the energies, forces and stresses, and our own optimiser moves the atoms and the cell, with the stress corrected for the finite cutoff."}, "structure": {"cell": {"a": 4.081}, "sites": [["K", "1a", 0, 0, 0], ["Zn", "1b", 0.5, 0.5, 0.5], ["F", "3c", 0, 0.5, 0.5]], "relaxed_in": "rev-vdW-DF2", "starting_structure": "a measured one from the Crystallography Open Database", "before_relaxation": {"space_group": "Pm-3m", "cell": {"a": 4.05}, "sites": [["K", "1a", 0, 0, 0], ["Zn", "1b", 0.5, 0.5, 0.5], ["F", "3c", 0, 0.5, 0.5]]}}, "values": {"volume_Å3_per_atom": 13.59, "density_g_per_cm3": 3.95, "formation_energy_eV_per_atom": -2.672, "band_gap_eV": 3.78, "least_direct_gap_eV": 5.46, "magnetic_order": "none"}, "measured": ["Measured at an unlisted temperature: a = 4.050 Å (Wyckoff, The Structure of Crystals, second edition, 1931; COD 5910077). Cells that old were often given in kX units, and so may be 0.2% too short. The relaxed volume is 2.3% larger."], "notes_on_the_results": {"notes": ["Relaxed KZnF₃: space group Pm-3m, 5 atoms in the primitive cell, 13.59 Å³ per atom, 3.95 g/cm³", "Neighbours: K has 12 F at 2.89 Å [KF₁₂ cuboctahedron]. Zn has 6 F at 2.04 Å [ZnF₆ octahedron]. F has 2 Zn at 2.04 Å (180° apart) and 4 K at 2.89 Å. The shortest K–Zn distance is 3.53 Å.", "Formation energy: −2.672 eV per atom, from bcc K (space group Im-3m), hcp Zn (space group P6_3/mmc) and F₂ molecules.", "Magnetism: no moments survive from a start with parallel spins.", "Band gap (rev-vdW-DF2): 3.78 eV, indirect, from R to Γ. The least direct gap is 5.46 eV, at Γ."]}, "run_times": {"this_calculation": ["VASP, rev-vdW-DF2 single point, 2 runs (5 atoms): 15 s (5×5×5 k-mesh, spin-polarised, light settings) and 29 s (250 k-points) on 16 vCPUs (AMD EPYC).", "The learned potential PET-OMat, finite-difference Hessian to precondition DFT's relaxation (5 atoms): 12 s on 4 vCPUs (AMD EPYC).", "VASP, rev-vdW-DF2 relaxation (5 atoms, 5×5×5 k-mesh, 3 steps): 25 s on 16 vCPUs (AMD EPYC).", "VASP, rev-vdW-DF2 single point with band energies (5 atoms, 128 k-points, bands at 52 k-points): 16 s on 16 vCPUs (AMD EPYC).", "Together these used 23 vCPU-minutes."]}}